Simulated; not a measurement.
{"formula": "Tl3Mn3VS8", "space_group": "R-3m", "property": "band gap", "method": {"name": "HSE06, without phonons or spin–orbit coupling", "program": "dft", "known_error": "In our tests HSE06 and r²SCAN disagreed on which magnets are half-metals, as on Co₂MnSi and Co₂FeSi, and we have no test of one spin's gap against measurement."}, "notes": ["HSE06 exaggerates a metal's splitting of the spins, and can make a half-metal of one that really has no such gap, or no moments.", "The calculation keeps the crystal's symmetry, so it could miss a gap that needs orbitals or charges to order, or atoms to pair.", "The remaining notes are on the crystal's structure and ground state.", "Without a U, r²SCAN can turn an insulating sulfide or selenide with moments into a metal, as r²SCAN did GaV₄S₈ in our tests, though most such metals had no gap in HSE06 either.", "r²SCAN can give a metal moments that are too large, or that the real one lacks, and can choose the wrong order."], "caution": "Some of these results are doubtful; see the notes after them.", "values": {"band_gap_eV": 0.0, "gap_of_one_spin_eV": 1.01}, "structure": {"cell": {"a": 7.119, "c": 22.03}, "sites": [["Tl", "9d", 0.5, 0, 0.5], ["Mn", "9e", 0.5, 0, 0], ["V", "3a", 0, 0, 0], ["S", "6c", 0, 0, 0.2745], ["S", "18h", 0.1659, 0.8341, 0.0598]], "relaxed_in": "r²SCAN", "starting_structure": "a calculated one from the Alexandria database"}, "ground_state": {"method": "r²SCAN", "program": "dft", "energy_above_hull_meV_per_atom": 46, "band_gap_eV": 0.0, "band_gap_with_spin_orbit_eV": 0.0, "magnetic_order": "ferromagnetic"}, "notes_on_the_results": {"notes": ["It is a half-metal in HSE06: the minority spin has a gap of 1.01 eV, with the Fermi level about 0.2 eV above the gap's lower edge.", "HSE06's state is the lower of two that were found with the d or f orbitals filled differently, by 11 meV per atom.", "In r²SCAN it is a half-metal too.", "The remaining notes are on the crystal's structure and ground state.", "The V ions lie on a symmetry axis and, by a rough count from the net moment, may have their d level partly filled, and no run started from a Jahn–Teller distortion that alternates from ion to ion. So r²SCAN could have missed a gap that needs such a distortion, or an order of the orbitals or charges."]}, "run_times": {"this_property": ["HSE06 single point with band energies (15 atoms, 4×4×4 k-mesh, bands at 6 k-points, spin-polarised): 15 min on 16 vCPUs (Intel Xeon).", "PBEsol+U single point, 3 runs (15 atoms, 2×2×2 k-mesh, spin-polarised): 16 to 18 s each on 4 vCPUs (Intel Xeon), summing to 51 s.", "PBEsol+U search for the lowest filling of the orbitals (15 atoms, 2×2×2 k-mesh, spin-polarised, light settings): 5.4 min on 4 vCPUs (Intel Xeon).", "PBEsol+U single point, 5 runs (15 atoms, 2×2×2 k-mesh, spin-polarised): 12 to 75 s each on 4 vCPUs (Intel Xeon), summing to 2.9 min.", "HSE06 single point with band energies (15 atoms, 4×4×4 k-mesh, bands at 6 k-points, spin-polarised): 2.0 min on 32 vCPUs (Intel Xeon).", "Together these used 5.6 vCPU-hours."]}}